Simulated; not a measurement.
{"material": "amorphous SiO₂/largely crystalline HfO₂ with an oxide layer of 75% Sn and 25% Ge", "family": "dipole layers between amorphous silica and largely crystalline hafnia", "design": {"dopant": "Sn", "codopant": "Ge", "share": 25}, "added_cations_1e14_per_cm2": {"Ge": 1.81, "Sn": 5.44}, "method": "Learned potentials made this structure. NEP89 quenched the two films, and PET-MAD relaxed them, and then, with every mass set to 25 u, melted the middle of the stack at 5000 K, held it at 3200 K for 4.5 ps, cooled it to 1400 K in 9 ps and then to 100 K, and relaxed it. r²SCAN at 500 eV (PAW, Γ point, dipole correction) then relaxed it for up to 12 steps, towards 0.12 eV/Å. Atoms tagged 0 stayed where the potentials put them, and those tagged 2 moved as one body. The undoped stacks' and crystalline oxides' values were calculated beforehand in the DFT code, with the same PAW files. A threshold shift is the vacuum step of a blank, which is the same stack with a layer of HfO₂, less this stack's.", "check_against_measurements": "This method missed its check: for six elements, differences between mean shifts were 0.32 V off, where 0.25 was allowed and predicting no change gives 0.44. That supports a large change's direction, and not its size. The other quantities are unchecked. No measured shift was compared for Ge. No measured shift was compared for Sn.", "limits": "There is no silicon channel, gate metal or fixed charge, and the layer was put at the interface by hand. The potentials have no explicit long-range electrostatics. PET-MAD's energies favour large dipoles more than r²SCAN's do, so it probably exaggerates differences between layers. The slab's free faces can set its gap. The melt's height is fixed by an assumed volume for each oxide, which the added thickness mostly repeats.", "note": "This is one small glass. Its step scatters from glass to glass by 0.6 to 1.2 V, depending on the layer, so only the mean of many is a prediction. A state's shares are as the DFT code divides it among the atoms, and another division would give other shares.", "zero_of_the_shifts": "The blank only adds HfO₂ to HfO₂, which should shift nothing, yet its vacuum step lies 0.26 ± 0.05 V from that of the stack with no layer, for an unknown cause. So the zero of these shifts is unsure by about that much, and those from the blank were mostly more negative than the measured ones.", "threshold_shift_of_all_cells_V": {"mean": 0.03, "standard_error": 0.074, "cells": 123, "mean_from_the_stack_with_no_layer": 0.295}, "r2SCAN": {"vacuum_step_hafnia_less_silica_eV": -2.089, "slab_gap_eV": 2.835, "highest_filled_state_shares": {"O": 0.94, "Si": 0.0, "Hf": 0.05, "Ge": 0.0, "Sn": 0.01}, "lowest_empty_state_shares": {"O": 0.56, "Si": 0.02, "Hf": 0.07, "Ge": 0.06, "Sn": 0.29}, "threshold_shift_V": 0.8, "largest_force_left_eV_per_angstrom": 0.114, "dopants": {"Ge": {"effective_coordination_number": 3.97, "oxygen_bond_angstrom": 1.756, "share_of_its_oxygens_on_Si": 0.25, "share_of_its_oxygens_on_Hf": 0.5}, "Sn": {"effective_coordination_number": 5.02, "oxygen_bond_angstrom": 2.038, "share_of_its_oxygens_on_Si": 0.26, "share_of_its_oxygens_on_Hf": 0.7}}, "Si_O_Si_bridges": 42, "oxygens_on_one_Si": 12, "O_O_bonds": 0}, "structure_from_the_learned_potentials": {"cell_angstrom": [10.5, 10.5, 29.0], "elements": "O O O Si O Si Si Si Si O O O Si O O Si O O Si O Si O O Si O Si O Si O Si O O O O O Si O O Si O Si O O O O O O Si O O O O O O O Si O Si Si Si Si O Si O O O O O Si O O O O Hf O Hf Hf O O O O O O O O O Hf Hf O O O Hf O Hf O O O O Hf O Hf O O O Hf O Hf Hf O O O O Hf Hf Hf O Hf Hf O Hf O O O Hf Hf Hf O O O Hf O Hf O O O O O O O O Hf O O O O Ge Sn Sn Sn O Ge O O O O O O Sn Sn O O O O Sn O O O O", "tags": "101001111001011111000011000010001111110101010010000100011110101101010100221221221222211121211122222122112111212212211112111122121221112121111222111111111111111111111111", "positions_angstrom": [[3.014, 5.245, 9.964], [8.64, 5.703, 7.441], [2.23, 9.772, 8.912], [5.654, 4.928, 6.632], [6.681, 10.021, 8.741], [5.973, 0.978, 9.039], [4.104, 4.445, 15.38], [4.167, 5.629, 11.042], [1.645, 4.835, 9.194], [6.353, 4.644, 8.078], [8.553, 8.902, 7.323], [3.661, 4.164, 13.853], [1.719, 0.686, 8.422], [8.51, 3.548, 16.954], [9.251, 4.316, 12.329], [8.513, 1.053, 10.577], [4.568, 1.175, 9.855], [9.586, 2.245, 10.644], [2.967, 1.622, 5.853], [2.766, 3.223, 5.542], [8.082, 9.222, 8.82], [2.188, 3.916, 7.911], [7.45, 7.888, 9.555], [4.255, 3.322, 12.596], [8.873, 7.211, 5.294], [7.969, 4.474, 8.288], [9.904, 9.843, 5.282], [2.728, 4.519, 6.496], [2.752, 4.878, 16.184], [0.227, 0.651, 5.823], [0.451, 7.987, 6.664], [4.494, 1.259, 5.36], [3.435, 6.412, 12.292], [9.023, 10.225, 9.715], [8.459, 4.485, 9.808], [3.094, 8.46, 9.159], [1.818, 1.584, 9.758], [5.358, 6.442, 10.327], [8.563, 2.838, 5.9], [3.088, 2.792, 11.588], [8.208, 5.837, 5.87], [7.142, 1.67, 9.946], [2.876, 1.287, 7.447], [1.112, 8.141, 12.789], [8.455, 3.114, 7.514], [5.592, 3.574, 5.766], [5.012, 4.401, 11.668], [9.53, 8.482, 6.11], [0.432, 0.506, 7.439], [6.58, 5.996, 5.823], [1.726, 0.815, 5.161], [2.55, 7.979, 10.599], [4.114, 5.325, 6.757], [0.811, 6.047, 8.45], [7.326, 1.817, 5.485], [8.464, 5.035, 13.607], [3.128, 0.229, 11.754], [3.159, 1.44, 10.693], [5.916, 7.941, 10.183], [1.43, 6.865, 7.198], [2.612, 7.817, 12.211], [1.761, 5.754, 6.047], [9.599, 3.868, 10.804], [0.582, 4.277, 10.278], [8.563, 4.352, 5.215], [9.594, 5.462, 14.753], [5.712, 1.647, 7.599], [6.042, 8.632, 11.666], [5.797, 2.002, 6.028], [7.736, 6.356, 12.983], [2.737, 7.598, 7.828], [9.898, 2.016, 5.519], [8.254, 2.878, 22.026], [9.728, 9.878, 23.41], [7.033, 8.019, 20.274], [9.729, 2.878, 23.41], [1.89, 8.127, 22.307], [1.472, 1.816, 17.074], [0.524, 4.626, 23.778], [3.003, 6.377, 22.023], [7.926, 6.529, 17.308], [5.724, 6.379, 21.829], [8.582, 1.129, 23.839], [3.331, 4.628, 23.837], [8.252, 6.381, 22.026], [7.425, 4.593, 20.163], [8.24, 3.036, 19.061], [7.863, 6.409, 19.326], [0.523, 8.128, 23.781], [5.116, 2.047, 13.064], [5.723, 9.878, 21.829], [6.237, 9.789, 19.493], [4.427, 8.496, 19.777], [0.795, 6.308, 19.548], [0.477, 2.877, 21.822], [5.772, 1.127, 23.786], [3.006, 2.878, 22.022], [8.583, 8.13, 23.839], [4.477, 2.876, 23.413], [5.825, 0.93, 16.373], [7.141, 1.129, 22.314], [3.33, 1.128, 23.836], [6.764, 7.916, 15.309], [3.753, 7.52, 16.473], [7.142, 4.629, 22.312], [6.08, 9.88, 14.029], [4.442, 6.385, 20.014], [9.898, 9.471, 19.982], [0.474, 9.876, 21.823], [1.509, 4.494, 20.099], [0.475, 6.378, 21.824], [8.584, 4.63, 23.838], [6.855, 2.818, 15.874], [7.139, 8.129, 22.316], [1.893, 4.626, 22.307], [3.202, 10.177, 17.568], [5.155, 2.65, 19.638], [2.935, 9.84, 19.441], [7.897, 1.338, 14.836], [4.474, 9.877, 23.413], [0.728, 9.906, 18.635], [8.918, 10.396, 16.723], [4.43, 4.453, 20.176], [4.453, 0.181, 13.313], [1.891, 1.128, 22.306], [9.728, 6.378, 23.41], [4.647, 0.618, 19.656], [5.772, 4.627, 23.783], [3.132, 0.568, 14.775], [4.475, 6.376, 23.413], [5.727, 2.877, 21.828], [7.152, 9.956, 15.918], [10.042, 2.21, 19.044], [7.037, 1.575, 20.106], [3.33, 8.128, 23.835], [9.592, 5.117, 18.809], [0.523, 1.129, 23.778], [8.258, 10.074, 19.285], [8.24, 0.569, 12.097], [0.166, 0.679, 13.883], [1.482, 2.645, 19.135], [3.002, 9.878, 22.023], [8.252, 9.879, 22.026], [5.771, 8.128, 23.788], [8.582, 9.287, 14.137], [2.541, 6.411, 16.999], [0.328, 0.186, 16.853], [9.443, 5.37, 16.707], [3.682, 1.36, 16.68], [0.757, 6.384, 17.303], [8.938, 0.462, 13.688], [7.442, 4.01, 14.36], [9.601, 7.538, 19.672], [5.814, 6.292, 18.61], [1.674, 8.15, 20.238], [4.654, 2.981, 15.852], [2.787, 6.332, 18.76], [5.754, 7.082, 16.757], [7.073, 8.174, 13.33], [3.4, 8.801, 13.312], [6.261, 9.0, 17.595], [4.698, 8.645, 9.317], [3.485, 2.595, 18.364], [1.561, 9.678, 14.02], [1.033, 9.186, 15.81], [6.397, 2.982, 18.06], [5.388, 5.357, 15.741], [2.002, 1.086, 20.218]]}, "structure_after_r2SCAN": {"cell_angstrom": [10.5, 10.5, 29.0], "elements": "O O O Si O Si Si Si Si O O O Si O O Si O O Si O Si O O Si O Si O Si O Si O O O O O Si O O Si O Si O O O O O O Si O O O O O O O Si O Si Si Si Si O Si O O O O O Si O O O O Hf O Hf Hf O O O O O O O O O Hf Hf O O O Hf O Hf O O O O Hf O Hf O O O Hf O Hf Hf O O O O Hf Hf Hf O Hf Hf O Hf O O O Hf Hf Hf O O O Hf O Hf O O O O O O O O Hf O O O O Ge Sn Sn Sn O Ge O O O O O O Sn Sn O O O O Sn O O O O", "tags": "101001111001011111000011000010001111110101010010000100011110101101010100221221221222211121211122222122112111212212211112111122121221112121111222111111111111111111111111", "positions_angstrom": [[3.081, 5.142, 9.877], [8.64, 5.703, 7.441], [2.251, 9.764, 8.937], [5.654, 4.928, 6.632], [6.681, 10.021, 8.741], [5.977, 0.972, 9.031], [4.448, 3.805, 15.34], [4.273, 5.396, 10.932], [1.66, 4.825, 9.167], [6.353, 4.644, 8.078], [8.553, 8.902, 7.323], [4.182, 3.897, 13.769], [1.719, 0.686, 8.422], [8.849, 2.872, 16.774], [9.383, 4.059, 12.274], [8.528, 0.997, 10.535], [4.571, 1.116, 9.833], [9.634, 2.15, 10.499], [2.967, 1.622, 5.853], [2.766, 3.223, 5.542], [8.082, 9.222, 8.82], [2.188, 3.916, 7.911], [7.451, 7.876, 9.545], [4.497, 3.018, 12.446], [8.873, 7.211, 5.294], [7.969, 4.474, 8.288], [9.904, 9.843, 5.282], [2.728, 4.519, 6.496], [3.053, 4.159, 16.093], [0.227, 0.651, 5.823], [0.451, 7.987, 6.664], [4.494, 1.259, 5.36], [3.519, 6.112, 12.204], [9.057, 10.182, 9.684], [8.495, 4.448, 9.8], [3.077, 8.42, 9.178], [1.826, 1.543, 9.782], [5.44, 6.312, 10.296], [8.563, 2.838, 5.9], [3.135, 2.587, 11.669], [8.208, 5.837, 5.87], [7.149, 1.64, 9.952], [2.876, 1.287, 7.447], [1.188, 7.741, 12.834], [8.455, 3.114, 7.514], [5.592, 3.574, 5.766], [5.125, 4.101, 11.413], [9.53, 8.482, 6.11], [0.432, 0.506, 7.439], [6.58, 5.996, 5.823], [1.726, 0.815, 5.161], [2.524, 7.798, 10.562], [4.114, 5.325, 6.757], [0.811, 6.047, 8.45], [7.326, 1.817, 5.485], [8.582, 4.663, 13.562], [3.176, -0.004, 11.656], [3.164, 1.288, 10.696], [5.92, 7.837, 10.16], [1.43, 6.865, 7.198], [2.644, 7.485, 12.148], [1.761, 5.754, 6.047], [9.657, 3.755, 10.718], [0.627, 4.222, 10.24], [8.563, 4.352, 5.215], [9.74, 5.074, 14.681], [5.712, 1.647, 7.599], [6.041, 8.468, 11.687], [5.797, 2.002, 6.028], [7.768, 5.948, 12.945], [2.737, 7.598, 7.828], [9.898, 2.016, 5.519], [8.663, 1.941, 21.92], [10.137, 8.94, 23.305], [7.402, 7.119, 20.18], [10.139, 1.94, 23.305], [2.3, 7.19, 22.202], [1.849, 1.141, 17.016], [0.933, 3.688, 23.672], [3.413, 5.44, 21.917], [8.294, 5.835, 17.258], [6.134, 5.442, 21.723], [8.992, 0.191, 23.733], [3.74, 3.69, 23.731], [8.661, 5.443, 21.921], [7.86, 3.66, 20.058], [8.629, 2.189, 18.824], [8.229, 5.522, 19.259], [0.932, 7.191, 23.676], [5.284, 1.652, 12.808], [6.133, 8.94, 21.724], [6.658, 8.954, 19.452], [4.787, 7.603, 19.659], [1.17, 5.41, 19.456], [0.886, 1.939, 21.717], [6.181, 0.19, 23.68], [3.415, 1.94, 21.917], [8.992, 7.192, 23.734], [4.887, 1.939, 23.307], [5.999, 0.288, 16.425], [7.55, 0.191, 22.209], [3.739, 0.191, 23.73], [6.975, 7.354, 15.245], [4.122, 6.76, 16.437], [7.552, 3.691, 22.207], [6.127, 9.391, 14.076], [4.819, 5.498, 19.918], [10.345, 8.517, 19.897], [0.884, 8.939, 21.718], [1.884, 3.602, 20.022], [0.884, 5.441, 21.718], [8.993, 3.693, 23.732], [7.072, 2.307, 15.774], [7.548, 7.192, 22.21], [2.302, 3.689, 22.202], [3.58, 9.41, 17.439], [5.558, 1.775, 19.545], [3.338, 8.977, 19.272], [7.996, 0.834, 14.745], [4.884, 8.94, 23.308], [1.061, 9.056, 18.499], [8.972, 10.098, 16.768], [4.829, 3.562, 20.115], [4.634, -0.238, 13.081], [2.301, 0.191, 22.201], [10.137, 5.441, 23.305], [5.016, -0.252, 19.613], [6.181, 3.69, 23.677], [3.323, 0.126, 14.608], [4.884, 5.439, 23.307], [6.136, 1.939, 21.723], [7.311, 9.42, 15.877], [10.441, 1.255, 18.723], [7.435, 0.672, 19.929], [3.739, 7.19, 23.729], [9.974, 4.222, 18.655], [0.932, 0.191, 23.673], [8.7, 9.12, 19.232], [8.262, 0.468, 12.037], [0.269, 0.292, 13.572], [1.919, 1.789, 19.064], [3.412, 8.941, 21.918], [8.661, 8.941, 21.921], [6.18, 7.19, 23.682], [8.68, 8.88, 13.94], [2.886, 5.671, 16.934], [0.392, -0.266, 17.029], [9.788, 4.692, 16.586], [3.924, 0.634, 16.54], [1.099, 5.675, 17.222], [9.043, 0.069, 13.532], [7.646, 3.548, 14.289], [9.974, 6.594, 19.619], [6.201, 5.448, 18.536], [2.02, 7.255, 20.12], [4.874, 2.276, 15.664], [3.158, 5.425, 18.674], [6.146, 6.386, 16.733], [7.12, 7.762, 13.274], [3.473, 8.495, 13.169], [6.589, 8.281, 17.551], [4.691, 8.568, 9.36], [3.861, 1.766, 18.325], [1.66, 9.369, 13.951], [1.057, 8.922, 15.722], [6.771, 2.249, 17.962], [5.779, 4.548, 15.92], [2.361, 0.18, 20.108]]}, "run_times": ["melt and quench of 2 cells with the learned potential PET-MAD, 64 runs (168 atoms): 3,478 to 8,667 s each on 4 vCPUs (AMD EPYC).", "r²SCAN relaxation, 128 runs (168 atoms): 98 to 833 s each on 16 vCPUs (AMD EPYC, Intel Xeon).", "HSE06 single point, 4 runs (168 atoms): 520 to 907 s each on 16 vCPUs (AMD EPYC, Intel Xeon)."]}